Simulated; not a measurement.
{"formula": "K3SbI6", "space_group": "P2_1/c", "property": "Mössbauer parameters", "of": {"nucleus": "121Sb"}, "method": {"name": "r²SCAN+rVV10", "program": "dft", "known_error": "In our tests its isomer shifts missed 16 measured ones by 0.5 mm/s on average, and its quadrupole couplings missed 83 measured ones of various elements, three of them Sb's, by 10% in the median."}, "notes": ["The parameters are for atoms at rest. Velocities are for the γ ray of 37.13 keV. The coupling is eQVzz, for the ground level's tabulated quadrupole moment Q of −543 mb (Stone, IAEA, INDC(NDS)-0833, 2021).", "The isomer shift is against InSb, from the density at the nucleus by a straight line that is fitted to the measured shifts of 16 sites. In our tests that line put InSb itself at +0.47 mm/s, and not at zero. How well it ranks similar crystals hasn't been tested.", "Spin–orbit coupling is left out, which can move the gradients at and beside Sb and I. In our tests it moved some heavy elements' by next to nothing, and Bi's in Bi₂Se₃ by over half.", "The remaining notes are on the crystal's structure and ground state.", "The gap of a halide in r²SCAN+rVV10 is typically 25 to 35% too narrow, by our tests.", "With spin–orbit coupling a gap in r²SCAN+rVV10 is usually too narrow, so it needn't be nearer the real one than the gap without."], "caution": "The crystal's structure or ground state is in some doubt; see the notes after the results.", "values": {"sites": {"Sb": {"isomer_shift_mm_per_s": -8.62, "quadrupole_coupling_mm_per_s": -0.92, "Vzz_1e21_V_per_m2": 2.1, "asymmetry": 0.18, "Vzz_axis": "towards a neighbouring I"}}}, "structure": {"cell": {"a": 7.946, "b": 8.981, "c": 14.108, "beta": 122.83}, "sites": [["K", "2a", 0, 0, 0], ["K", "4e", 0.2005, 0.1089, 0.7501], ["Sb", "2d", 0.5, 0, 0.5], ["I", "4e", 0.1202, 0.1642, 0.4375], ["I", "4e", 0.2829, 0.7032, 0.4301], ["I", "4e", 0.4132, 0.0479, 0.265]], "relaxed_in": "r²SCAN+rVV10", "starting_structure": "a calculated one from the Alexandria database"}, "ground_state": {"method": "r²SCAN+rVV10", "program": "dft", "energy_above_hull_meV_per_atom": 21, "magnetic_order": "none"}, "notes_on_the_results": {"notes": ["By Löwdin's projections, Sb's valence shell holds 1.98 s and 2.37 p electrons, of which the p orbital along the axis of Vzz holds 0.78 electrons, and the two across it 0.80 each on average. These counts move charge from anions to cations, so they compare only between sites with like neighbours, and to about 0.03 electron. In our tests an imbalance of under 0.2 electron followed the gradient poorly. In a few test crystals an s electron was worth about −19 mm/s of shift, and a p electron +1.", "The remaining notes are on the crystal's structure and ground state.", "Learned potentials relaxed some other structures of this formula and put them higher, and DFT didn't calculate them, so one may still be lower.", "The ground state's band edges weren't searched for again with spin–orbit coupling, so its gap with that may be too wide."]}, "run_times": {"this_property": ["r²SCAN+rVV10 single point with electric field gradients (20 atoms, 60 k-points): 33 s on 16 vCPUs (Intel Xeon).", "r²SCAN+rVV10 single point (20 atoms, 60 k-points): 45 s on 16 vCPUs (Intel Xeon).", "Together these used 21 vCPU-minutes."]}}